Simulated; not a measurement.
{"formula": "AuSb2As", "space_group": "R-3m", "property": "band gap", "method": {"name": "HSE06, without phonons or spin–orbit coupling, but for the values that name the coupling", "program": "dft", "known_error": "In our tests HSE06 closed several narrow gaps, of up to 0.3 eV, and an optical one of 0.75 eV. A zero can also be false where the real crystal has a lower symmetry."}, "values": {"band_gap_eV": 0.0, "band_gap_with_spin_orbit_eV": 0.0}, "structure": {"cell": {"a": 4.019, "c": 20.242}, "sites": [["Au", "3a", 0, 0, 0], ["Sb", "6c", 0, 0, 0.2523], ["As", "3b", 0, 0, 0.5]], "relaxed_in": "r²SCAN", "starting_structure": "a calculated one from the Alexandria database"}, "ground_state": {"method": "r²SCAN", "program": "dft", "energy_above_hull_meV_per_atom": 60, "band_gap_eV": 0.0, "band_gap_with_spin_orbit_eV": 0.0, "magnetic_order": "none"}, "notes_on_the_results": {"notes": ["When HSE06 is made self-consistent with spin–orbit coupling, there is still no gap.", "The remaining notes are on the crystal's structure and ground state.", "Another structure of this formula, one from Alexandria in space group Pmm2, lies 19 meV per atom below the crystal."]}, "run_times": {"this_property": ["HSE06 single point with band energies (4 atoms, 196 k-points, bands at 8 k-points): 16 s on 16 vCPUs (Intel Xeon).", "r²SCAN+SOC single point with band energies (4 atoms, 256 k-points, with a search for the band edges over many further k-points): 10 s on 16 vCPUs (AMD EPYC).", "HSE06+SOC single point with band energies (4 atoms, 196 k-points, bands at 3 k-points): 3.0 min on 16 vCPUs (Intel Xeon).", "Together these used 56 vCPU-minutes."]}}